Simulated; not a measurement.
{"formula": "KZn(BH4)Cl2", "space_group": "P2_1/m", "property": "electric field gradients and quadrupole couplings", "method": {"name": "r²SCAN", "program": "dft", "known_error": "In our tests on 74 crystals, 83 quadrupole couplings of various elements lay typically 10% from the measured ones, and within 25% four times in five, though small ones can be far off."}, "notes": ["The gradients are for atoms at rest. Vzz is the tensor's principal value of largest size. A coupling is the size of eQVzz/h, for the isotope's tabulated quadrupole moment Q (Stone, IAEA, INDC(NDS)-0833, 2021). A site's number counts its element's sites in the structure's order.", "Our tests had no ²H.", "The remaining notes are on the crystal's structure and ground state.", "The gap in r²SCAN is typically 20 to 30% too narrow, by our tests."], "structure": {"cell": {"a": 6.414, "b": 6.007, "c": 8.331, "beta": 103.99}, "sites": [["K", "2e", 0.0031, 0.25, 0.2756], ["Zn", "2e", 0.4917, 0.25, 0.6681], ["B", "2e", 0.7196, 0.25, 0.9087], ["H", "2e", 0.6386, 0.25, 0.0247], ["H", "2e", 0.9125, 0.25, 0.9356], ["H", "4f", 0.3414, 0.5761, 0.1722], ["Cl", "2e", 0.1441, 0.25, 0.6645], ["Cl", "2e", 0.5571, 0.25, 0.4162]], "relaxed_in": "r²SCAN", "starting_structure": "a calculated one from the Materials Project"}, "values": {"sites": {"K": {"Vzz_1e21_V_per_m2": -1.25, "asymmetry": 0.52, "isotope": "39K", "quadrupole_coupling_size_MHz": 1.82, "highest_NQR_line_MHz": 0.948}, "Zn": {"Vzz_1e21_V_per_m2": 9.81, "asymmetry": 0.36, "isotope": "67Zn", "quadrupole_coupling_size_MHz": 28.9, "highest_NQR_line_MHz": 8.47}, "B": {"Vzz_1e21_V_per_m2": -1.12, "asymmetry": 0.09, "isotope": "11B", "quadrupole_coupling_size_MHz": 1.1, "highest_NQR_line_MHz": 0.548}, "H1": {"Vzz_1e21_V_per_m2": 1.92, "asymmetry": 0.06, "isotope": "2H", "quadrupole_coupling_size_MHz": 0.133, "highest_NQR_line_MHz": 0.102}, "H2": {"Vzz_1e21_V_per_m2": 1.92, "asymmetry": 0.05, "isotope": "2H", "quadrupole_coupling_size_MHz": 0.133, "highest_NQR_line_MHz": 0.101}, "H3": {"Vzz_1e21_V_per_m2": 1.46, "asymmetry": 0.4, "isotope": "2H", "quadrupole_coupling_size_MHz": 0.101, "highest_NQR_line_MHz": 0.086}, "Cl1": {"Vzz_1e21_V_per_m2": 11.3, "asymmetry": 0.14, "Vzz_axis": "along a (towards a neighbouring Zn)", "isotope": "35Cl", "quadrupole_coupling_size_MHz": 22.3, "highest_NQR_line_MHz": 11.2}, "Cl2": {"Vzz_1e21_V_per_m2": 10.7, "asymmetry": 0.14, "Vzz_axis": "towards a neighbouring Zn", "isotope": "35Cl", "quadrupole_coupling_size_MHz": 21.2, "highest_NQR_line_MHz": 10.6}}}, "ground_state": {"method": "r²SCAN", "program": "dft", "energy_above_hull_meV_per_atom": 25, "magnetic_order": "none"}, "notes_on_the_results": {"notes": ["By Löwdin's projections, Cl1's p orbital along the axis of Vzz holds 1.80 electrons, and the two across it 1.96 each on average; Cl2's p orbital along the axis of Vzz holds 1.80 electrons, and the two across it 1.95 each on average. These counts move charge from anions to cations, so they compare only between sites with like neighbours, and to about 0.03 electron. In our tests an imbalance of under 0.2 electron followed the gradient poorly."]}, "run_times": {"this_property": ["r²SCAN single point with electric field gradients (18 atoms, 120 k-points): 7 s on 16 vCPUs (AMD EPYC).", "r²SCAN single point (18 atoms, 120 k-points): 9 s on 16 vCPUs (AMD EPYC).", "Together these used 4.3 vCPU-minutes."]}}